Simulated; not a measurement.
{"formula": "MnScGaS4", "space_group": "Pnma", "property": "electric field gradients and quadrupole couplings", "method": {"name": "r²SCAN", "program": "dft", "known_error": "In our tests on 74 crystals, none a known magnet or with a U, 83 quadrupole couplings lay typically 10% from the measured ones, but small ones can be far off, and in four salts with nearly degenerate d orbitals Fe's Mössbauer splittings were mostly 1.6 to 3 times too large."}, "notes": ["The gradients are for atoms at rest. Vzz is the tensor's principal value of largest size. A coupling is the size of eQVzz/h, for the isotope's tabulated quadrupole moment Q (Stone, IAEA, INDC(NDS)-0833, 2021). A site's number counts its element's sites in the structure's order.", "The gradients are those of the magnetic state, whose order, uneven filling of the orbitals or slight distortion can give a site a gradient or an asymmetry that the structure's symmetry forbids. Where it makes a site's atoms differ, the largest is given. An NQR line leaves out the hyperfine field of that order, which would split it.", "The remaining notes are on the crystal's structure and ground state.", "r²SCAN can choose the wrong magnetic order, or give one to a crystal that really has none."], "caution": "Some of these results are doubtful; see the notes after them.", "values": {"sites": {"Mn": {"Vzz_1e21_V_per_m2": 2.18, "asymmetry": 0.99, "isotope": "55Mn", "quadrupole_coupling_size_MHz": 17.4, "highest_NQR_line_MHz": 4.6}, "Sc": {"Vzz_1e21_V_per_m2": 1.17, "asymmetry": 0.89, "isotope": "45Sc", "quadrupole_coupling_size_MHz": 6.22, "highest_NQR_line_MHz": 1.22}, "Ga": {"Vzz_1e21_V_per_m2": -3.02, "asymmetry": 0.1, "Vzz_axis": "towards a neighbouring S", "isotope": "69Ga", "quadrupole_coupling_size_MHz": 12.5, "highest_NQR_line_MHz": 6.25}, "S1": {"Vzz_1e21_V_per_m2": 6.76, "asymmetry": 0.41, "isotope": "33S", "quadrupole_coupling_size_MHz": 11.3, "highest_NQR_line_MHz": 5.82}, "S2": {"Vzz_1e21_V_per_m2": 9.57, "asymmetry": 0.12, "isotope": "33S", "quadrupole_coupling_size_MHz": 16.1, "highest_NQR_line_MHz": 8.05}, "S3": {"Vzz_1e21_V_per_m2": 6.34, "asymmetry": 0.29, "isotope": "33S", "quadrupole_coupling_size_MHz": 10.6, "highest_NQR_line_MHz": 5.39}}}, "structure": {"cell": {"a": 12.832, "b": 7.389, "c": 6.089}, "sites": [["Mn", "4a", 0, 0, 0], ["Sc", "4c", 0.2336, 0.25, 0.5034], ["Ga", "4c", 0.4115, 0.25, 0.9247], ["S", "4c", 0.0706, 0.25, 0.7434], ["S", "4c", 0.4098, 0.25, 0.2905], ["S", "8d", 0.1687, 0.5113, 0.2519]], "relaxed_in": "r²SCAN", "starting_structure": "a calculated one from the Materials Project"}, "ground_state": {"method": "r²SCAN", "program": "dft", "energy_above_hull_meV_per_atom": 21, "magnetic_order": "antiferromagnetic"}, "notes_on_the_results": {"notes": ["Among the atoms of Ga, Vzz lies along 2 different directions.", "By Löwdin's projections, Ga's p orbital along the axis of Vzz holds 0.61 electrons, and the two across it 0.56 each on average. These counts move charge from anions to cations, so they compare only between sites with like neighbours, and to about 0.03 electron. In our tests an imbalance of under 0.2 electron followed the gradient poorly.", "Where the asymmetry is near 1, Vzz's sign and axis say little.", "The remaining notes are on the crystal's structure and ground state.", "Without a U, the gap in r²SCAN of a compound with moments on an open d shell can be several times too narrow."]}, "run_times": {"this_property": ["r²SCAN single point with electric field gradients (28 atoms, 90 k-points, spin-polarised): 53 s on 16 vCPUs (AMD EPYC).", "r²SCAN single point (28 atoms, 90 k-points, spin-polarised): 76 s on 16 vCPUs (AMD EPYC).", "Together these used 34 vCPU-minutes."]}}